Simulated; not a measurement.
{"molecule": "H2", "what": "How hydrogen ionises, takes up an electron and breaks into ions, in the gas", "formula": "H2", "smiles": "[H][H]", "about": "Each species is calculated as one molecule in vacuum, in its lowest form found. Molecules are chosen to fill series, and some have never been made.", "series": ["The ions of the elements' diatomic molecules, in the gas"], "method": {"program": "PySCF 2.15.1, with density fitting. Our own code converges most of its orbitals, by direct minimisation, moves the atoms, and does some of its sums in a faster order.", "structures": "Relaxed in ωB97X-D3(BJ) and def2-TZVP (def2-SVP on C and H past 12 atoms), with core potentials beyond Kr, and with diffuse s and p functions for an anion. Differences of its forces gave the harmonic vibrations. Hirshfeld's charges and spins rest on spherical, spin-restricted Hartree–Fock atoms in their ground configurations, with fractional fillings.", "search": "A neutral's shapes, conformers and spins were searched with the learned potential OrbMol-v2, and then with DFT. Each ion was relaxed in its likely spins, first in def2-SVP, from the neutral's structure, from forms that the potential proposed and, with up to 8 atoms, from stretched and bent ones. It's the lowest form that any start reached, even if its bonds changed. Other isomers weren't searched for, and may lie lower.", "energies": "Differences of single points on those structures, with all electrons and scalar relativity (X2C), in x2c-TZVPPall with diffuse s, p and d functions (on H, x2c-TZVPall with a diffuse s). Each electronic state is the lowest found in ωB97X-D3(BJ), and the other methods start from it. Open shells are unrestricted, and so is a singlet where that was found to lower it. The main method is ωB97M-V, whose VV10 term is added after convergence, and B2GP-PLYP is a double hybrid. Each species has the spin that is lowest in ωB97M-V, unless all three other functionals put another lower. PBE0, and r²SCAN more so, tend to spread a hole or an extra electron too widely, which makes such ions too stable. An anion counts only if it holds its electron, in ωB97M-V and at its own structure, since the energy of one that doesn't depends on the basis.", "CCSD(T)": "On BHandHLYP's determinant of the same state, in x2c-QZVPPall with diffuse s to f functions (on H, x2c-TZVPPall with diffuse s and p). The empty orbitals are cut to the natural ones with fillings over about 10⁻⁴, and MP2 adds the rest. The valence is correlated, with the outer core of groups 1 to 12 and the filled d shell of groups 13 and 14. It isn't extrapolated to a complete basis.", "shared_terms": "Every method's value includes the same spin–orbit shift, from two-component X2C with Boettger's screening, in a split-valence basis, with 30% exact and 70% non-collinear Slater exchange, whose spin part is scaled where a transition metal's spin would otherwise change. In tests that scaling itself lowered a state by up to 0.14 eV (2% of an ionisation energy), and which states had it isn't recorded. The shift can also miss much of a degenerate level's lowering, which matters most in small radicals of heavy metals. Adiabatic values and thresholds are for 0 K, with the same unscaled zero-point energies. Vertical ones have none. An affinity is positive where the anion lies below the neutral.", "neutrals_whose_search_was_refined_in_PBE0-D3(BJ)_in_dft": ["H2"]}, "checks_against_measurements": ["On 58 measured vertical ionisation energies of main-group molecules (all closed-shell, and mostly halides, hydrides and organics), ωB97M-V is off by a mean of 0.14 eV (1.3%), which passes the limit of 3% that was set beforehand, as do its trends. Its mean signed error is -0.7%, and its largest is 0.64 eV. Its differences between related molecules are 8% off, and 123 of the 123 that are clearly not zero have the right sign. The other methods' mean errors are PBE0-D3(BJ) 2.6% on 58, r²SCAN-D4 3.9% on 58, B2GP-PLYP-D3(BJ) 1.5% on 58, CCSD(T) 0.8% on 57.", "On 34 measured adiabatic ionisation energies of main-group molecules (mostly small hydrides, halides and alkyls, and none of Ga, In, Sn or Zn), ωB97M-V is off by a mean of 0.16 eV (1.6%), which passes the limit of 3% that was set beforehand, as do its trends. Its mean signed error is -1.5%, and its largest is 0.49 eV. Its differences between related molecules are 6% off, and 62 of the 63 that are clearly not zero have the right sign. The other methods' mean errors are PBE0-D3(BJ) 2.0% on 52, r²SCAN-D4 2.6% on 52, B2GP-PLYP-D3(BJ) 1.4% on 52, CCSD(T) 0.7% on 52. Cases that ωB97M-V was probably fitted to don't count for it.", "On 16 measured thresholds of dissociative ionisation (of halomethanes, three hydrides and three carbonyls), ωB97M-V is off by a mean of 0.25 eV (2.1%), which passes the limit of 3% that was set beforehand, as do its trends. Its mean signed error is -2.1%, and its largest is 0.86 eV. Its differences between related molecules are 8% off, and 20 of the 21 that are clearly not zero have the right sign. The other methods' mean errors are PBE0-D3(BJ) 0.8% on 16, r²SCAN-D4 2.1% on 16, B2GP-PLYP-D3(BJ) 4.0% on 16, CCSD(T) 1.0% on 14.", "Vertical affinities and the other thresholds have no check of their own."], "check_of_the_search": "120 of these molecules, of up to 25 atoms, were drawn at random and calculated again from other starts, with twice the search. Of 63 main-group ones, 59 kept their ionisation energies and adiabatic affinity within 0.05 eV (about 0.5% of an ionisation energy), and in 1 a value changed by over 0.2 eV or only one search found the ion. Of 57 with a transition metal, 54 kept their ionisation energies and adiabatic affinity within 0.05 eV (about 0.5% of an ionisation energy), and in none a value changed by over 0.2 eV or only one search found the ion.", "check_in_a_second_code": "Psi4 1.11 repeated ωB97M-V's single points for 56 small molecules drawn at random, from its own first guess and with no search for the electronic state. Of 99 adiabatic ionisation energies and affinities, 88 agree within 0.02 eV (about 0.2% of an ionisation energy, or 1% of an affinity), and 9 differ by over 0.1 eV. In 8 of those Psi4's total energies are the higher, as they would be if it stopped in a higher state. The median difference is 0.3 meV. ", "ionisation": {"vertical_ionisation_energy": {"eV": {"ωB97M-V": 16.51, "PBE0-D3(BJ)": 16.23, "r²SCAN-D4": 16.32, "B2GP-PLYP-D3(BJ)": 16.29, "CCSD(T)": 16.39}, "agreement": "They agree on its sign, and span 0.28 eV (2% of ωB97M-V's).", "of_which_eV": {"spin–orbit": 0.0}}, "adiabatic_ionisation_energy": {"eV": {"ωB97M-V": 15.31, "PBE0-D3(BJ)": 15.09, "r²SCAN-D4": 15.2, "B2GP-PLYP-D3(BJ)": 15.23, "CCSD(T)": 15.38}, "agreement": "They agree on its sign, and span 0.29 eV (2% of ωB97M-V's).", "of_which_eV": {"zero-point": -0.14, "spin–orbit": 0.0}}, "the_ion's_relaxation_from_the_neutral's_structure_in_ωB97M-V_eV": -1.05, "the_orbital_that_is_emptied_in_ωB97M-V": {"percent_on": {"H 1s": 98}, "rms_radius_Å": 0.9, "without_that_electron_it_is_a": "doublet"}}, "attachment": {"notes": ["At the neutral's structure, H2⁻ isn't bound in these calculations, so no vertical affinity is given.", "No form of H2⁻ was found that holds its electron and lies less than 1 eV above H2, in ωB97X-D3(BJ) and without zero-point energy."]}, "breaking": {"a_threshold_is": "The least energy that an electron has to bring, for two parts at rest in their lowest forms. An ion can appear later than that, since no barrier or rate of breaking is calculated, and attachment happens only at the molecule's resonances, which aren't calculated either. A negative threshold means that the step gives out energy. To break a bond into neutrals or an ion pair, an electron usually has to excite the molecule first, which can take several eV more than the energy given. Only the breaks that are listed were calculated, and another, such as one within a ligand or the loss of H2 or HX, may need less.", "breaks": [{"parts": [{"species": "H", "name": "hydrogen atom", "spins": {"H": "doublet", "H⁺": "singlet", "H⁻": "singlet"}, "in_ωB97M-V_eV": {"adiabatic ionisation energy": 13.45, "adiabatic electron affinity": 0.76}}], "thresholds": [{"bond dissociation energy at 0 K": "H2 → H + H", "eV": {"ωB97M-V": 4.41, "PBE0-D3(BJ)": 4.24, "r²SCAN-D4": 4.38, "B2GP-PLYP-D3(BJ)": 4.34, "CCSD(T)": 4.43}, "agreement": "They agree on its sign, and span 0.19 eV (4% of ωB97M-V's).", "of_which_eV": {"zero-point": -0.28, "spin–orbit": 0.0}}, {"dissociative ionisation": "e⁻ + H2 → H⁺ + H + 2 e⁻", "eV": {"ωB97M-V": 17.86, "PBE0-D3(BJ)": 17.88, "r²SCAN-D4": 17.98, "B2GP-PLYP-D3(BJ)": 17.91, "CCSD(T)": 18.03}, "agreement": "They agree on its sign, and span 0.17 eV (1% of ωB97M-V's).", "of_which_eV": {"zero-point": -0.28, "spin–orbit": 0.0}, "dissociation_energy_of_H2⁺_into_these_in_ωB97M-V_eV": 2.54}, {"dissociative attachment": "e⁻ + H2 → H⁻ + H", "eV": {"ωB97M-V": 3.64, "PBE0-D3(BJ)": 3.66, "r²SCAN-D4": 3.7, "B2GP-PLYP-D3(BJ)": 3.83, "CCSD(T)": 3.71}, "agreement": "They agree on its sign, and span 0.19 eV (5% of ωB97M-V's).", "of_which_eV": {"zero-point": -0.28, "spin–orbit": 0.0}}, {"ion pair": "e⁻ + H2 → H⁺ + H⁻ + e⁻", "eV": {"ωB97M-V": 17.1, "PBE0-D3(BJ)": 17.3, "r²SCAN-D4": 17.3, "B2GP-PLYP-D3(BJ)": 17.41, "CCSD(T)": 17.31}, "agreement": "They agree on its sign, and span 0.31 eV (2% of ωB97M-V's).", "of_which_eV": {"zero-point": -0.28, "spin–orbit": 0.0}}]}]}, "structures": [{"species": "H2", "spin": "singlet", "in_ωB97X-D3(BJ)": {"parts": [{"part": "H2", "count": 1, "distances_Å": {"H–H": 0.744}, "Hirshfeld_charge_e": 0.0}], "zero_point_energy_eV": 0.275, "harmonic_wavenumbers_cm⁻¹": "4442", "atoms_Å": "H 0.000 0.000 0.000; H -0.728 0.016 0.155"}}, {"species": "H2⁺", "spin": "doublet", "⟨S²⟩_in_ωB97M-V": 0.75, "starts_relaxed": {"by DFT": 4}, "in_ωB97X-D3(BJ)": {"parts": [{"part": "H2", "count": 1, "distances_Å": {"H–H": 1.096}, "Hirshfeld_charge_e": 1.0, "Hirshfeld_spin": 1.0}], "zero_point_energy_eV": 0.133, "harmonic_wavenumbers_cm⁻¹": "2150", "atoms_Å": "H 0.000 0.000 0.000; H -1.065 0.038 0.258"}}], "run_times": ["ωB97X-D3(BJ) relaxations of a neutral species, with its vibrations, and its single points in four functionals and with spin–orbit coupling, and its ions at that structure, its Hartree–Fock orbitals and its dipole in small fields, in PySCF, 2 runs (1 to 2 atoms): 6 to 11 s each on 4 vCPUs (AMD EPYC).", "CCSD(T) in a quadruple-zeta basis, in PySCF, 5 runs (1 to 2 atoms): 4 s each on 4 vCPUs (AMD EPYC).", "ωB97X-D3(BJ) relaxations of a cation, with its vibrations, and its single points in four functionals and with spin–orbit coupling, in PySCF, 2 runs (1 to 2 atoms): 4 to 8 s each on 4 vCPUs (AMD EPYC).", "ωB97X-D3(BJ) relaxations of an anion, in PySCF (2 atoms): 5 s on 4 vCPUs (AMD EPYC).", "ωB97X-D3(BJ) relaxations of an anion, with its vibrations, and its single points in four functionals and with spin–orbit coupling, in PySCF (1 atoms): 4 s on 4 vCPUs (AMD EPYC)."]}